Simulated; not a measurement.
{"formula": "CuNb2O6", "space_group": "P2_1/c", "property": "magnetic ordering temperature, exchange couplings and magnons", "method": {"name": "r²SCAN fit to collinear orders' energies, with a classical Monte Carlo", "program": "The DFT code and UppASD 6.0.2", "known_error": "On insulators in our tests, it came within a quarter of the measured ordering temperature for 8 of 17, and was mostly too high."}, "notes": ["The couplings are from the energies of collinear orders, with the relaxed crystal held. 15 runs were made, in cells of up to 72 atoms. The k-meshes have 12 to 24 points.", "The Curie–Weiss temperature is much rougher than an ordering temperature, and can have the wrong sign where couplings compete.", "With the same couplings, quantum spins S would have mean-field and Curie–Weiss temperatures (S + 1)/S times as large as these classical ones.", "The remaining notes are on the crystal's structure and ground state.", "r²SCAN can choose the wrong magnetic order, or give one to a crystal that really has none."], "caution": "Some of these results are doubtful; see the notes after them.", "structure": {"cell": {"a": 5, "b": 14.22, "c": 5.786, "beta": 92.35}, "sites": [["Cu", "4e", 0.2497, 0.0023, 0.1537], ["Nb", "4e", 0.2372, 0.6584, 0.2083], ["Nb", "4e", 0.2707, 0.1623, 0.6517], ["O", "4e", 0.0511, 0.5987, 0.932], ["O", "4e", 0.073, 0.5773, 0.4067], ["O", "4e", 0.0979, 0.246, 0.3453], ["O", "4e", 0.4012, 0.7449, 0.9132], ["O", "4e", 0.4443, 0.0789, 0.8398], ["O", "4e", 0.4363, 0.0967, 0.3563]], "relaxed_in": "r²SCAN", "starting_structure": "a measured one from the Crystallography Open Database"}, "values": {"neel_temperature_K": null}, "ground_state": {"method": "r²SCAN", "program": "dft", "energy_above_hull_meV_per_atom": 2, "magnetic_order": "antiferromagnetic"}, "notes_on_the_results": {"notes": ["This fit gave KCuF₃ five times its measured temperature, so with spins on Cu none of the figures below is given as a value.", "They are fitted to E = −Σ J e·e over pairs of unit vectors, so a positive J favours parallel spins. There are 8 couplings, out to 7.6 Å, which take in those of longer bonds. Of the couplings, 4 are too small to tell from none, and taken as none. The fit misses the energies by 0.06 meV per spin, where those energies span 5.1 meV per spin. So large a misfit could hide weak couplings that matter, so the results are rough. The spins are Cu 1.0 μB, by the orders' net moments.", "The chief couplings in meV, each with the first atom's number of such neighbours and how their spins lie: Cu–Cu +1.93 (1 at 3.01 Å, parallel), −2.90 (1 at 3.13 Å, opposed), −0.15 (1 at 4.64 Å, opposed), +0.13 (2 at 5.00 Å, opposed).", "All of one atom's couplings add up to: Cu +4.73 meV. In such a sum each counts as positive where it favours this order. In the model, parallel spins lie 2.8 meV per spin above this order, with the structure held.", "In the model this order is stable against every small turn, so no spiral, canting or other order lies lower.", "In a classical Monte Carlo (UppASD) it orders at 2.8 K, against 18 K in mean field. Its layers or chains are hardly coupled, or their couplings cancel, and a lone layer or chain of such spins never quite orders. So the Monte Carlo's figure is only an estimate: the temperature at which the order spreads across the finite sample that was simulated, or across one of its layers. Whether and where the real crystal orders would depend on its anisotropy and on quantum fluctuations, which are left out. The Curie–Weiss temperature is −3.4 K.", "Magnons, by UppASD's linear spin-wave theory without anisotropy: their band is 12 meV wide, and long waves travel at 2.4 km/s in the fastest direction. The long waves' speed in the slowest direction couldn't be settled.", "The remaining notes are on the crystal's structure and ground state.", "Without a U, the gap in r²SCAN of a compound with moments on an open d shell can be several times too narrow."]}, "run_times": {"this_property": ["r²SCAN single point, 15 runs (spin-polarised): from 14 s (36 atoms, 24 k-points) to 74 s (72 atoms, 12 k-points) on 16 vCPUs, summing to 10 min.", "UppASD, classical Heisenberg Monte Carlo temperature scan with the model's ground state and spin waves (8 spins and 20 couplings per cell, supercells of some thousands of spins): 54 s on 16 vCPUs (Intel Xeon).", "Together these used 2.9 vCPU-hours."]}}